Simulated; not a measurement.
{"formula": "SrAuBi2", "space_group": "Cmcm", "property": "core-level shift in X-ray photoemission", "of": {"line": "Au 4f", "reference": "gold, in space group 225"}, "method": {"name": "r²SCAN without spin–orbit coupling, with a core electron lifted to the Fermi level on one atom in a supercell of 48 atoms, and the valence electrons relaxed (ΔSCF). Our own script subtracts the reference crystal's result", "program": "VASP 6.6.1", "known_error": "In our tests on 43 lines of metals it missed the measured shifts by 0.3 eV on average, and Pd's and Pt's in intermetallics were about 0.6 too high."}, "notes": ["A positive shift is a higher binding energy than the reference's. The initial-state part is from the level's depth in the ground state, and the screening part is positive where the hole is screened less well than in the reference. Satellites, vibrations and surfaces are left out.", "The level's depth is from the crystal's own cell, and the screening part from two runs of the supercell with the same settings, with the hole and without. There the hole's atom is a species of its own, and the others may have softer PAW files.", "The reference was calculated at its measured structure."], "values": {"binding_energy_from_the_fermi_level_eV": 84.54, "binding_energy_shift_eV": 0.54, "initial_state_part_eV": 0.4, "screening_part_eV": 0.14, "counted_from": "the Fermi level", "reference_counted_from": "the Fermi level"}, "structure": {"cell": {"a": 4.674, "b": 18.858, "c": 10.957}, "sites": [["Sr", "4a", 0, 0, 0], ["Sr", "4c", 0, 0.1851, 0.25], ["Au", "8f", 0, 0.3606, 0.5435], ["Bi", "4c", 0, 0.384, 0.25], ["Bi", "4c", 0, 0.5483, 0.25], ["Bi", "8f", 0, 0.1984, 0.5813]], "relaxed_in": "r²SCAN+rVV10", "starting_structure": "a calculated one from the Alexandria database"}, "ground_state": {"method": "r²SCAN+rVV10", "program": "our DFT code", "energy_above_hull_meV_per_atom": 92, "magnetic_order": "none"}, "run_times": {"this_property": ["VASP, r²SCAN ground state with its core levels, 2 runs: 14 s (1 atom, 23×23×23 k-mesh) and 10 min (16 atoms, 270 k-points) on 16 vCPUs (AMD EPYC).", "VASP, r²SCAN ΔSCF core-level binding energy from a ground state and a core-hole run, 2 runs: 2.1 min (27 atoms, 4×4×4 k-mesh) and 11 min (48 atoms, 3×3×3 k-mesh) on 16 vCPUs (AMD EPYC).", "Together these used 6.3 vCPU-hours.", "Its runs, timed or not, include those on its reference."]}}